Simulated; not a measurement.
{"formula": "NaPF6·H2O", "space_group": "Pnna", "property": "band gap", "method": {"name": "HSE06, without phonons or spin–orbit coupling, but for the values that name the coupling", "program": "dft"}, "structure": {"cell": {"a": 10.398, "b": 7.873, "c": 6.044}, "sites": [["Na", "4d", 0.2289, 0.25, 0.25], ["H", "8e", 0.1764, 0.5105, 0.9276], ["P", "4a", 0, 0, 0], ["O", "4c", 0.25, 0, 0.4757], ["F", "8e", -0.0014, 0.5472, 0.7602], ["F", "8e", 0.0987, 0.6544, 0.4553], ["F", "8e", 0.1204, 0.1267, 0.9588]], "relaxed_in": "r²SCAN", "starting_structure": "a measured one from the Crystallography Open Database"}, "values": {"band_gap_eV": 8.68, "gap_type": "direct", "valence_top_at": "Γ", "conduction_bottom_at": "Γ", "least_direct_gap_eV": 8.68, "band_gap_with_spin_orbit_eV": 8.68}, "ground_state": {"method": "r²SCAN", "program": "dft", "energy_above_hull_meV_per_atom": 7, "band_gap_eV": 7.37, "magnetic_order": "none"}, "notes_on_the_results": {"notes": ["Spin–orbit coupling doesn't change the gap in r²SCAN on this structure, and so is taken not to change HSE06's."], "on_the_method": {"known_error": "In our tests on 19 crystals other than halides to which it gave over 6 eV, HSE06 missed the measured gap, mostly an edge of absorption, by 0.65 eV on average, and was usually too narrow."}}, "run_times": {"this_property": ["HSE06 single point with band energies (44 atoms, 12 k-points, bands at 6 k-points): 38 s on 16 vCPUs (AMD EPYC).", "r²SCAN+SOC single point with band energies (44 atoms, 24 k-points, with a search for the band edges over many further k-points): 43 s on 16 vCPUs (AMD EPYC).", "Together these used 22 vCPU-minutes.", "Of these, the runs added for a study of the band edges with spin–orbit coupling (methods run: r²SCAN+SOC) used 11 vCPU-minutes.", "A calculation may also rest on runs that weren't added for it."]}}